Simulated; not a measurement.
{"formula": "Cu12Sb4S13", "space_group": "I-43m", "property": "the elastic constants, and the bulk, shear and Young's moduli", "method": {"name": "small strains, starting from the crystal as relaxed in LAK", "program": "VASP 6.6.1", "run_in": "LAK", "as_run": ["VASP strained the relaxed crystal, in LAK."], "in_general": "The cell is strained slightly along each independent direction, its atoms are relaxed, and the elastic constants are read from the stresses, in the ground state's own method and magnetic order. The moduli are Hill's means for a dense polycrystal at 0 K. They say how a perfect crystal gives at first, and nothing of when it yields or breaks. Our DFT code, VASP or ABINIT gives the forces and stresses, and our own scripts fit the constants to them. Outside our DFT code they also relax the atoms, and they correct VASP's stress for its cutoff.", "caveats": ["The ground state's runs didn't search the filling of the open d or f shell, so a state of lower energy, perhaps with a gap, may have been missed."]}, "notes": ["VASP strained the relaxed crystal, in LAK."], "structure": {"cell": {"a": 10.549}, "sites": [["Cu", "12d", 0.25, 0.5, 0], ["Cu", "12e", 0.2234, 0, 0], ["Sb", "8c", 0.2323, 0.2323, 0.2323], ["S", "2a", 0, 0, 0], ["S", "24g", 0.1168, 0.1168, 0.6359]], "relaxed_in": "LAK", "starting_structure": "a measured one from the Crystallography Open Database"}, "values": {"bulk_modulus_in_GPa": null, "shear_modulus_in_GPa": null, "Young's_modulus_in_GPa": null}, "notes_on_the_results": {"notes": ["Stiffness: no result. A strained cell's calculation didn't finish."]}, "run_times": {"this_calculation": ["The learned potential PET-OMat, finite-difference Hessian to precondition DFT's relaxation, 2 runs (29 atoms): 12 to 13 s each on 4 vCPUs (Intel Xeon).", "VASP, LAK relaxation in a fixed cell for the elastic constants (29 atoms, 7×7×7 k-mesh, spin-polarised, 15 steps): 9.5 h on 32 vCPUs (AMD EPYC).", "VASP, LAK relaxation in a fixed cell for the elastic constants, unfinished (29 atoms, 7×7×7 k-mesh, spin-polarised): 10 h on 32 vCPUs (Intel Xeon).", "Together these used 624 vCPU-hours."]}}